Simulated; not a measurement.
{"formula": "Mn2B", "space_group": "I4/mcm", "property": "a calculation that gave no result", "of": {"calculation": "a search for hops in a learned potential", "settings": {"ion": "Mn", "by": "interstitial"}}, "method": {"name": "a search for hops in a learned potential, for the crystal as relaxed in r²SCAN", "program": "UPET 0.3.1, and the DFT code"}, "notes": ["The remaining notes are on the crystal's structure and ground state.", "r²SCAN can give a metal moments that are too large, or that the real one lacks, and can choose the wrong order."], "caution": "The crystal's structure or ground state is in some doubt; see the notes after the results.", "structure": {"cell": {"a": 5.097, "c": 4.229}, "sites": [["Mn", "8h", 0.1625, 0.6625, 0], ["B", "4a", 0, 0, 0.25]], "relaxed_in": "r²SCAN", "starting_structure": "a measured one from the Crystallography Open Database"}, "ground_state": {"method": "r²SCAN", "program": "dft", "energy_above_hull_meV_per_atom": 40, "magnetic_order": "ferrimagnetic"}, "notes_on_the_results": {"notes": ["No barrier is given for interstitial Mn, since the search in the learned potential failed to reach the saddle of a hop that may decide the barrier. So DFT had no sound path to calculate. The search ran in the learned potential PET-OMat, in a supercell of 48 atoms that repeats every 8.4 Å, with the crystal's lattice held. The interstitial and its saddles were then relaxed again in a cell of 288 atoms (14.4 Å), whose energies are given. The interstitial can rest in several forms. Form A is a pair of Mn atoms 1.95 Å apart that share one Mn site. Form B, which is 0.67 eV higher, is at (0.00, 0.50, 0.25), with 4 Mn at 2.04 Å and 4 B at 2.46 Å. Form C, which is 0.78 eV higher, is at (0.10, 0.40, 0.00), with 3 Mn at 1.95 to 2.05 Å and 4 B at 2.32 Å. Energies are counted from the interstitial's lowest form. The interstitial's lowest hops are one from form A to form A, in which 3 atoms move together, by 1.47, 0.97 and 0.97 Å, with its saddle at 0.81 eV; one from form A to form C, in which 3 atoms move together, by 1.87, 1.38 and 0.97 Å, at 0.85 eV (1.04 in the smaller cell); one from form A to form C, in which 2 atoms move together, by 1.20 and 0.97 Å, at 0.92 eV; one from form A to form C, in which 2 atoms move together, by 2.36 and 0.98 Å, at 0.95 eV; one from form A to form B, in which 3 atoms move together, by 1.87, 1.55 and 0.97 Å, at 0.96 eV. Of 16 candidate hops, 13 were followed to a saddle. As the potential relaxes them, without DFT, the hops that it followed to a saddle cross the crystal in the ab plane at 0.81 eV, which fails a check and may be far off. That figure doesn't count as a value. Halfway along, and roughly relaxed by the potential in the smaller cell, one hop whose saddle wasn't reached lies at 1.02 eV. The search broke down there, so that is no result. Its band had its highest image at 22.17 eV when given up, which is no result either. Every barrier, place, length and energy here, but the perfect crystal's, comes from structures that the learned potential relaxed and DFT didn't. Fixed settings of the search for hops, unless a run says otherwise: BFGS relaxes the defect's forms to 0.015 eV/Å or for 150 steps, whichever comes first. Each hop is first relaxed halfway along, in up to 5 of the roomiest ways past the atoms in between. Only hops that may bear on a barrier, and a few more, get a band, by one of those ways. Another way gets one only if its middle lies below that band's top, so a lower way can be missed. A band starts with 5 to 9 images between its ends, and has springs of 1 eV/Å² and the improved tangent. FIRE moves it to 0.3 eV/Å or for 25 steps, and then, with its top image climbing and looser limits for the others, to 0.04 eV/Å or for 80 steps. A band that passes a resting place is split there. A top image that hasn't settled is then moved on its own, by BFGS. A hop is given up if its ends relax to other places, if over 0.12 eV/Å is left on its top image, or if an atom jumps over 2.2 Å between images. In a larger cell BFGS relaxes each form and saddle to 0.01 eV/Å or for 110 steps, with a saddle kept from moving along its band. Any band still running 120 minutes into the search is stopped, and so is any relaxation at 180 minutes. Within one search, any second potential only recalculates the energies, with no atom moved, and its figures aren't given here.", "The remaining notes are on the crystal's structure and ground state.", "In its magnetic order, a distortion strains the crystal by up to 1.0% and shifts atoms by up to 0.01 Å, which is averaged out in the structure that is given."]}, "run_times": {"this_calculation": ["The learned potential PET-OMat, relaxations and nudged elastic bands for an interstitial's hops, then single points of the smaller cell in MACE-MPA-0 (49 atoms, at least 13 paths, minima and saddles relaxed again with 289 atoms): 17 min on 16 vCPUs (Intel Xeon)."]}}